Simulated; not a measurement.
{"material": "Pt(111) on Ni₂B(101) (CuAl₂ structure)", "family": "metal films on borides", "design": {"metal": "Pt(111)", "substrate": "Ni2B(101)"}, "interface": "Pt(111) on Ni₂B(101) (CuAl₂ structure)", "metal_structure": "fcc", "model": "A clean film on a clean face, at 0 K. It is strained to a common cell with at least six of its atoms to a layer, and never to a smaller one or a multiple of that, even where the two lattices match, so it usually meets the face at many different sites. The work of adhesion is the work to part them, or twice the metal's surface energy if that is less. The contact angle follows from it by the Young–Dupré equation.", "method": "r²SCAN+rVV10 with PAW at 450 eV, in the DFT code. The learned potential PET-MAD searched for the face's reconstruction and the film's placing, and DFT relaxed the lowest that it found, with the ceramic's lower half held and the film's outer layers rigid. There is no dipole correction. Each material's crystal and surface energy, and an insulator's band edges, were calculated once beforehand, and aren't among this design's timed runs.", "check_against_measurements": {"summary": "The work of adhesion was compared with published wetting, mostly read at second hand (Samsonov 1973, Passerone 2006 and 2007, and others). Nearly all is of liquid drops, whose works were divided by 0.78, the median ratio of the liquids' measured tensions to the calculated surface energies. On 18 pairs, changes were 1.21 J/m² off, against 1.36 for predicting none. All 18 were calculated to wet fully, though 13 were measured at over 90°, perhaps on oxidised faces. Each value is then twice the metal's surface energy, whatever the substrate. With one disputed pair, Cu on TiB₂, the method is no better than predicting no change. The height is unchecked. Those pairs are all on TiB₂, ZrB₂ and HfB₂, so the other borides are unchecked, as are films of Sb, Bi and compounds.", "properties": {"work of adhesion": {"bar": "missed, with an error in a change of 1.21 J/m² where at most 0.45 was allowed, and 55% of signs right where 80% were needed", "least_change_taken_as_resolved": "1.3 J/m²"}}}, "work_of_adhesion_J_per_m2": 4.2, "work_to_part_J_per_m2": 4.33, "work_to_part_before_sides_relax_J_per_m2": 4.81, "work_to_part_by_PET_MAD_J_per_m2": 3.49, "given_back_as_sides_relax_J_per_m2": {"film": 0.21, "ceramic": 0.27}, "contact_angle_degrees": 0, "metal_surface_energy_J_per_m2": 2.1, "ceramic_surface_energy_mean_of_both_faces_J_per_m2": 2.85, "first_layer_above_highest_ceramic_atom_angstrom": 1.59, "first_layer_to_nearest_ceramic_atom": {"Pt–Ni": {"least_angstrom": 2.43, "mean_angstrom": 2.5, "film_atoms": 7, "film_atoms_near_the_least": 7, "near_means_within_angstrom": 0.35}, "Pt–B": {"least_angstrom": 2.1, "mean_angstrom": 2.48, "film_atoms": 7, "film_atoms_near_the_least": 5, "near_means_within_angstrom": 0.35}}, "in_the_top_angstrom_of_a_cell_of_the_bare_face": "2 Ni and 1 B", "area_angstrom2": 47.7, "film_principal_strains": [0.0231, -0.0015], "angle_as_laid_between_film_shortest_in_plane_bond_and_face_shortest_repeat_degrees": 23.3, "k_mesh": [5, 3, 1], "crystals": ["Ni₂B is indexed in I4/mcm, with a = 4.919 Å, c = 4.199 Å, as DFT relaxed it. It started from the Crystallography Open Database's entry 1511265, which PET-MAD relaxed first."], "structure_relaxed_by_PET_MAD": {"cell_angstrom": [[2.978, 3.915, 0.0], [-9.211, 3.915, 0.0], [0.0, 0.0, 28.129]], "elements": ["Ni", "Ni", "Ni", "B", "B", "B", "Ni", "Ni", "Ni", "Ni", "Ni", "Ni", "B", "B", "B", "Ni", "Ni", "Ni", "Ni", "Ni", "Ni", "B", "B", "B", "Ni", "Ni", "Ni", "Ni", "Ni", "Ni", "B", "B", "B", "Ni", "Ni", "Ni", "Ni", "Ni", "Ni", "B", "B", "B", "Ni", "Ni", "Ni", "Ni", "Ni", "Ni", "B", "B", "B", "Ni", "Ni", "Ni", "Pt", "Pt", "Pt", "Pt", "Pt", "Pt", "Pt", "Pt", "Pt", "Pt", "Pt", "Pt", "Pt", "Pt", "Pt", "Pt", "Pt", "Pt", "Pt", "Pt", "Pt", "Pt", "Pt", "Pt", "Pt", "Pt", "Pt", "Pt"], "positions_angstrom": [[-5.827, 3.397, 5.5], [2.299, 3.397, 5.5], [-1.764, 3.397, 5.5], [-4.889, 6.822, 5.764], [0.259, 2.906, 5.764], [-3.804, 2.906, 5.764], [-3.89, 4.948, 5.913], [-7.953, 4.948, 5.913], [0.173, 4.948, 5.913], [-1.871, 5.538, 6.981], [-5.934, 5.538, 6.981], [-0.786, 1.622, 6.981], [-5.967, 7.643, 7.244], [-0.819, 3.727, 7.244], [-4.882, 3.727, 7.244], [-6.917, 3.201, 7.56], [1.209, 3.201, 7.56], [-2.854, 3.201, 7.56], [-3.942, 5.039, 8.609], [-8.004, 5.039, 8.609], [0.121, 5.039, 8.609], [-1.905, 4.539, 8.866], [-5.968, 4.539, 8.866], [-0.82, 0.624, 8.866], [-4.941, 2.716, 9.126], [-6.026, 6.631, 9.126], [-0.878, 2.716, 9.126], [-6.998, 3.274, 10.216], [1.134, 3.28, 10.225], [-2.937, 3.293, 10.218], [-2.999, 5.39, 10.528], [-7.053, 5.363, 10.457], [-1.911, 1.462, 10.471], [-5.032, 4.852, 10.742], [0.126, 0.965, 10.739], [-0.968, 4.874, 10.73], [-5.005, 2.776, 11.846], [-6.125, 6.699, 11.792], [-0.951, 2.808, 11.794], [-4.121, 6.169, 12.081], [1.031, 2.293, 12.157], [-2.994, 2.258, 12.048], [-3.081, 4.359, 12.372], [-7.132, 4.389, 12.347], [1.029, 4.407, 12.36], [-5.138, 4.913, 13.499], [0.073, 1.072, 13.552], [-1.045, 5.019, 13.488], [-5.188, 7.046, 13.615], [-0.059, 3.178, 13.621], [-4.111, 3.246, 14.176], [-3.223, 6.475, 13.851], [-7.214, 6.592, 13.9], [-2.11, 2.612, 13.833], [0.094, 8.582, 15.584], [-0.384, 5.883, 15.872], [-5.11, 6.525, 15.678], [-2.481, 7.661, 15.886], [-7.284, 8.295, 15.843], [-4.696, 9.219, 15.924], [-6.736, 11.007, 15.706], [-1.926, 6.076, 18.112], [0.678, 7.223, 18.045], [-4.11, 7.756, 18.129], [-1.5, 8.902, 18.087], [-6.329, 9.488, 18.138], [-3.695, 10.584, 18.092], [-8.918, 8.335, 18.118], [-0.918, 7.398, 20.362], [-1.304, 4.601, 20.362], [-3.124, 9.076, 20.362], [-3.51, 6.279, 20.362], [-5.33, 10.754, 20.362], [-5.716, 7.957, 20.362], [-7.923, 9.635, 20.362], [0.075, 8.703, 22.629], [-0.311, 5.906, 22.629], [-5.11, 6.466, 22.629], [-2.517, 7.584, 22.629], [-7.316, 8.143, 22.629], [-4.724, 9.262, 22.629], [-6.93, 10.94, 22.629]]}, "structure_relaxed_by_DFT": {"cell_angstrom": [[2.978, 3.915, 0.0], [-9.211, 3.915, 0.0], [0.0, 0.0, 28.129]], "elements": ["Ni", "Ni", "Ni", "B", "B", "B", "Ni", "Ni", "Ni", "Ni", "Ni", "Ni", "B", "B", "B", "Ni", "Ni", "Ni", "Ni", "Ni", "Ni", "B", "B", "B", "Ni", "Ni", "Ni", "Ni", "Ni", "Ni", "B", "B", "B", "Ni", "Ni", "Ni", "Ni", "Ni", "Ni", "B", "B", "B", "Ni", "Ni", "Ni", "Ni", "Ni", "Ni", "B", "B", "B", "Ni", "Ni", "Ni", "Pt", "Pt", "Pt", "Pt", "Pt", "Pt", "Pt", "Pt", "Pt", "Pt", "Pt", "Pt", "Pt", "Pt", "Pt", "Pt", "Pt", "Pt", "Pt", "Pt", "Pt", "Pt", "Pt", "Pt", "Pt", "Pt", "Pt", "Pt"], "positions_angstrom": [[-5.827, 3.397, 5.5], [2.299, 3.397, 5.5], [-1.764, 3.397, 5.5], [-4.889, 6.822, 5.764], [0.259, 2.906, 5.764], [-3.804, 2.906, 5.764], [-3.89, 4.948, 5.913], [-7.953, 4.948, 5.913], [0.173, 4.948, 5.913], [-1.871, 5.538, 6.981], [-5.934, 5.538, 6.981], [-0.786, 1.622, 6.981], [-5.967, 7.643, 7.244], [-0.819, 3.727, 7.244], [-4.882, 3.727, 7.244], [-6.917, 3.201, 7.56], [1.209, 3.201, 7.56], [-2.854, 3.201, 7.56], [-3.942, 5.039, 8.609], [-8.004, 5.039, 8.609], [0.121, 5.039, 8.609], [-1.905, 4.539, 8.866], [-5.968, 4.539, 8.866], [-0.82, 0.624, 8.866], [-4.941, 2.716, 9.126], [-6.026, 6.631, 9.126], [-0.878, 2.716, 9.126], [-7.001, 3.269, 10.198], [1.127, 3.274, 10.209], [-2.938, 3.288, 10.204], [-2.994, 5.38, 10.497], [-7.056, 5.363, 10.446], [-1.906, 1.454, 10.449], [-5.027, 4.846, 10.731], [0.131, 0.953, 10.731], [-0.965, 4.868, 10.726], [-4.996, 2.781, 11.815], [-6.112, 6.694, 11.766], [-0.942, 2.802, 11.766], [-4.096, 6.166, 12.036], [1.059, 2.289, 12.098], [-2.978, 2.253, 12.016], [-3.05, 4.356, 12.341], [-7.105, 4.381, 12.312], [1.047, 4.4, 12.326], [-5.114, 4.913, 13.452], [0.094, 1.066, 13.491], [-1.035, 5.01, 13.444], [-5.166, 7.037, 13.552], [-0.035, 3.158, 13.566], [-4.101, 3.228, 14.118], [-3.197, 6.465, 13.806], [-7.196, 6.59, 13.861], [-2.096, 2.579, 13.8], [0.1, 8.534, 15.442], [-0.384, 5.868, 15.816], [-5.105, 6.526, 15.59], [-2.479, 7.646, 15.825], [-7.27, 8.311, 15.762], [-4.684, 9.221, 15.866], [-6.705, 11.006, 15.618], [-1.932, 6.054, 18.011], [0.684, 7.219, 17.938], [-4.102, 7.742, 18.029], [-1.491, 8.9, 17.98], [-6.323, 9.488, 18.032], [-3.686, 10.585, 17.986], [-8.909, 8.328, 18.025], [-0.918, 7.386, 20.232], [-1.303, 4.589, 20.232], [-3.124, 9.063, 20.232], [-3.51, 6.267, 20.232], [-5.33, 10.741, 20.232], [-5.716, 7.945, 20.232], [-7.922, 9.623, 20.232], [0.075, 8.69, 22.499], [-0.311, 5.894, 22.499], [-5.109, 6.453, 22.499], [-2.517, 7.572, 22.499], [-7.315, 8.131, 22.499], [-4.723, 9.25, 22.499], [-6.929, 10.928, 22.499]]}, "work_of_adhesion_is_capped": "The calculated work to part is larger than the metal's own work of cohesion, so the work of adhesion is the latter. The work to part is the interface's, and a margin of under about 0.1 J/m² doesn't settle which would break first.", "notes_on_the_results": {"warnings": ["The ceramic's top, from which the height is taken, is at its highest B, and 0.28 Å above the bare face's. Of the atoms in its outer 1 Å, 1 of 3 B has risen by 0.55 Å. The rest have kept their heights within 0.1 Å."]}, "run_times": ["search of a film's placings with PET-MAD (82 atoms): 83 s on 16 vCPUs (AMD EPYC).", "r²SCAN+rVV10 relaxation of a slab, 5 runs (28 to 82 atoms): 100 to 602 s each on 16 vCPUs (AMD EPYC, Intel Xeon)."]}